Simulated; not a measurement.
{"formula": "Pt2B", "space_group": "P6_3/mmc", "property": "lattice thermal conductivity", "of": {"temperature_K": 300}, "method": {"name": "harmonic phonons by finite displacements in r²SCAN", "program": "Our DFT code for the forces and phonopy 4.13 for the interpolation, with our own scripts for the force constants and sums", "known_error": "In our tests of r²SCAN, 11 of 136 crystals with a measured structure had an imaginary mode, and in 7 crystals whose lowest mode was at 20i to 73i cm⁻¹, VASP's lay within 9 cm⁻¹ of it."}, "notes": ["The electrons are smeared by 0.15 eV, which weakens any anomaly that comes from the Fermi surface.", "In a metal an imaginary mode can depend on the functional: in our test on a compound without moments, one of about 70i cm⁻¹ in r²SCAN was a real 75 in PBEsol.", "The k-points can move a metal's low modes far: in our tests a denser mesh raised one by half in one metal, and made a large imaginary one real in another.", "The values leave out spin–orbit coupling.", "The remaining notes are on the crystal's structure and ground state.", "A real form can lie above another if it is made at high pressure or temperature. DFT can also misrank two forms, as r²SCAN puts rutile above anatase, and hcp Co above bcc."], "caution": "The crystal's structure or ground state is in some doubt; see the notes after the results.", "values": {"conductivity_W_per_m_K": null}, "structure": {"cell": {"a": 2.928, "c": 10.333}, "sites": [["Pt", "4f", "1/3", "2/3", 0.6162], ["B", "2c", "1/3", "2/3", 0.25]], "relaxed_in": "r²SCAN", "starting_structure": "a calculated one from the Materials Project"}, "ground_state": {"method": "r²SCAN", "program": "our DFT code", "energy_above_hull_meV_per_atom": 91, "magnetic_order": "none"}, "notes_on_the_results": {"notes": ["No conductivity was calculated, since the Boltzmann equation needs every phonon to be real.", "There are imaginary modes at 2 of the 8 wavevectors that were calculated. The lowest calculated mode is 11i cm⁻¹ at Γ. It has 98% of its kinetic energy on Pt, and moves the atoms mostly perpendicular to c. So the crystal, as calculated, would probably distort at 0 K, unless zero-point motion prevents it. Heat can make such a structure stable, which harmonic phonons can't show. The interpolation between the waves goes down to 27i cm⁻¹, which may be its own error.", "The remaining notes are on the crystal's structure and ground state.", "The crystal lies 91 meV per atom above another structure of this formula, one built by analogy with a form of Pd₂B, in space group Pnnm."]}, "run_times": {"this_property": ["Our DFT code, r²SCAN single point, 2 runs (6 atoms): 12 s (1,800 k-points) and 22 s (4,608 k-points) on 4 vCPUs.", "Our DFT code, r²SCAN single point, 28 runs: from 20 s (6 atoms, 1,800 k-points) to 3.5 min (36 atoms, 300 k-points) on 16 vCPUs, summing to 34 min.", "phonopy, phonon spectrum and thermal properties from given force constants (6 atoms): 2 s on 4 vCPUs (Intel Xeon).", "phonopy, phonon density of states from given force constants (6 atoms): 1 s on 4 vCPUs (Intel Xeon).", "Together these used 9.1 vCPU-hours."]}}